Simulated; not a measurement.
{"formula": "ZnGaON", "space_group": "Pmc2_1", "property": "surface energy and band edges", "of": {"face": "(1 1 0)", "termination": "ZnGaON, with ZnGaON at 0.91 Å beneath it as cut"}, "method": {"name": "r²SCAN on a slab, with HSE06 for the band edges that are marked so", "program": "dft", "known_error": "In our tests on ten faces, ionisation energies were on average 0.4 eV off in HSE06 and 0.8 in r²SCAN, and up to 1.1 and 1.7 too low (MgO), and seven faces' affinities 0.3 and 0.4 eV off on average, and up to 0.9 and 1.2; the surface energy is untested."}, "notes": ["The band edges are the crystal's own, and leave out the face's states in the gap.", "The cut breaks 6.0 Ga–N (1.89 Å) and 6.0 Zn–O (2.07 Å) bonds per nm², for the two new faces together.", "The slab is bare and stoichiometric. A learned potential (PET-OMat) chose its cut and starting positions, from which r²SCAN relaxed it, with its middle held. A reconstruction may have been missed.", "The remaining notes are on the crystal's structure and ground state.", "The gap of an oxide of Zn, Cd, In or tetravalent Sn in r²SCAN is often half the real one."], "structure": {"cell": {"a": 3.203, "b": 5.593, "c": 5.199}, "sites": [["Zn", "2a", 0, 0.1532, 0], ["Ga", "2b", 0.5, 0.329, 0.4868], ["O", "2b", 0.5, 0.3481, 0.8582], ["N", "2a", 0, 0.1821, 0.3791]], "relaxed_in": "r²SCAN", "starting_structure": "a calculated one from the Open Quantum Materials Database", "slab": {"atoms": 48, "thickness_A": 16.7, "surface_cell": {"a": 5.2, "b": 6.44, "gamma": 90.0}}}, "values": {"surface_energy_J_per_m2": 1.64, "ionisation_energy_eV": 6.12, "electron_affinity_eV": 4.45, "ionisation_energy_hse06_eV": 6.74, "electron_affinity_hse06_eV": 4.07, "gap_at_face_eV": 1.1, "filled_surface_states_above_valence_top_eV": 0.57, "tensile_surface_stress_averaged_over_directions_N_per_m": -1.2, "outer_atoms_move_out_from_slab_middle_A": {"O": -0.03, "Zn": -0.15, "Ga": -0.42, "N": 0.12}}, "ground_state": {"method": "r²SCAN", "program": "dft", "energy_above_hull_meV_per_atom": 42, "magnetic_order": "none"}, "notes_on_the_results": {"notes": ["The remaining notes are on the crystal's structure and ground state.", "The crystal lies 42 meV per atom above another structure of this formula, one from our own calculations in space group P3m1."]}, "run_times": {"this_property": ["The learned potential PET-OMat, first guess at the structure, which DFT may not use (8 atoms): 15 s on 4 vCPUs (AMD EPYC).", "The learned potential PET-OMat, screening and relaxations of candidate slabs, 4 runs (at most 128 atoms): from 41 s (1 face) to 3.5 min (13 faces) on 16 vCPUs, summing to 6.0 min.", "r²SCAN relaxation in a fixed cell, 7 runs (cell with vacuum): from 12 s (24 atoms, 20 k-points, 4 steps) to 3.7 min (80 atoms, 30 k-points, 5 steps) on 16 vCPUs (Intel Xeon), summing to 7.0 min.", "r²SCAN single point, 10 runs: from 10 s (8 atoms, 147 k-points) to 64 s (32 atoms, 16 k-points, cell with vacuum) on 4 vCPUs (Intel Xeon), summing to 4.5 min.", "r²SCAN single point, 15 runs: from 23 s (48 atoms, 12 k-points, cell with vacuum) to 8.3 min (80 atoms, 72 k-points, cell with vacuum) on 16 vCPUs (Intel Xeon), summing to 34 min.", "r²SCAN single point with band energies, 2 runs (cell with vacuum): 38 s (32 atoms, 28 k-points, bands at 37 k-points) and 47 s (48 atoms, 16 k-points, bands at 22 k-points) on 16 vCPUs (Intel Xeon).", "r²SCAN single point with band energies (8 atoms, 108 k-points, bands at 1 k-point): 7 s on 4 vCPUs (Intel Xeon).", "HSE06 single point with band energies (8 atoms, 108 k-points, bands at 1 k-point): 12 s on 16 vCPUs (Intel Xeon).", "HSE06 single point, 3 runs (cell with vacuum): from 64 s (24 atoms, 12 k-points) to 4.2 min (48 atoms, 12 k-points) on 16 vCPUs (Intel Xeon), summing to 6.3 min.", "Together these used 15 vCPU-hours.", "These runs were for 6 cuts of its faces together."]}}